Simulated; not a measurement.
{"formula": "CoPd3Zn4", "space_group": "P4/mmm", "property": "plasma frequency and Fermi velocity", "method": {"name": "r²SCAN", "program": "The DFT code and BoltzTraP2 26.3.1", "known_error": "In our tests on 28 metals, its plasma frequencies missed the measured ones by 13% in the median and were mostly too high, most of all in the magnets Fe and FeSn, at 1.7 and 2.6 times the measured."}, "notes": ["BoltzTraP2 interpolated the bands from 1656 irreducible k-points. The sums over the Fermi surface are at 300 K, without spin–orbit coupling. The plasma frequency is Drude's, unscreened. All electrons are taken to have one mean free path λ, which isn't calculated. Correlations that make electrons heavier are left out.", "These are the figures of the magnetic order that is given, and can change much with that order.", "The remaining notes are on the crystal's structure and ground state.", "r²SCAN puts the magnetic metals Cr, Fe and Co too low in energy beside many of their compounds, so one that has been made can seem unstable, most of all where that element is among its competing phases.", "r²SCAN can give a metal moments that are too large, or that the real one lacks, and can choose the wrong order."], "values": {"plasma_frequency_eV": 4.98, "rms_fermi_velocity_1e5_m_per_s": 7.02, "resistivity_times_mean_free_path_1e-16_ohm_m2": 15.1, "lowest_plasma_frequency_eV": 3.8, "highest_plasma_frequency_eV": 5.48, "resistivity_times_mean_free_path_along_best_axis_1e-16_ohm_m2": 12.3, "resistivity_times_mean_free_path_along_worst_axis_1e-16_ohm_m2": 27.0}, "structure": {"cell": {"a": 2.879, "c": 13.052}, "sites": [["Co", "1a", 0, 0, 0], ["Pd", "1b", 0, 0, 0.5], ["Pd", "2g", 0, 0, 0.244], ["Zn", "2h", 0.5, 0.5, 0.1168], ["Zn", "2h", 0.5, 0.5, 0.3718]], "relaxed_in": "r²SCAN", "starting_structure": "a calculated one from the Alexandria database"}, "ground_state": {"method": "r²SCAN", "program": "dft", "energy_above_hull_meV_per_atom": 43, "magnetic_order": "antiferromagnetic"}, "notes_on_the_results": {"notes": ["The plasma frequency is 5.48 eV in the ab plane and 3.80 along c, with a root mean square of 4.98. On their own k-mesh, these sums have 0.26 states per eV and atom at the Fermi level.", "The resistivity times λ is 12.3 × 10⁻¹⁶ Ω m² in the ab plane and 27.0 along c, with a harmonic mean of 15.1."]}, "run_times": {"this_property": ["r²SCAN single point with band energies, 14 runs (16 atoms, 576 k-points, spin-polarised): from 38 s (bands at 56 k-points) to 98 s (bands at 320 k-points) on 16 vCPUs (AMD EPYC), summing to 16 min.", "BoltzTraP2, band interpolation and Boltzmann transport, 5 runs (16 atoms, 32 bands): from 12 s (301 irreducible k-points) to 43 s (1,656 irreducible k-points) on 4 vCPUs (AMD EPYC), summing to 1.7 min.", "Together these used 4.3 vCPU-hours."]}}